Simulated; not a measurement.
{"formula": "Mg2Ge", "space_group": "Fm-3m", "property": "sound speeds, the Debye temperature, and rough estimates of the thermal conductivity", "method": {"name": "Christoffel's equation for sound, starting from the crystal as relaxed in BEEF-vdW", "program": "VASP 6.6.1", "run_in": "BEEF-vdW", "by_quantity": ["Debye temperature, longitudinal speed of sound, transverse speed of sound: BEEF-vdW, from the elastic constants"], "in_general": "The elastic constants, from strained cells in the ground state's own method, give the speeds and the Debye temperature. Cahill's model gives the conductivity of a glass, and Slack's formula a rough one for the crystal, with no scattering calculated and the anharmonicity guessed from Poisson's ratio. In our test on 51 measured crystals, with r²SCAN's elastic constants, Slack's was typically off by a factor of 2.6, either way. The ground state's own program gives the stresses. Our own scripts fit the elastic constants to them, and apply the published formulas."}, "structure": {"cell": {"a": 6.438}, "sites": [["Mg", "8c", 0.25, 0.25, 0.25], ["Ge", "4a", 0, 0, 0]], "relaxed_in": "BEEF-vdW", "starting_structure": "a measured one from the Crystallography Open Database"}, "values": {"longitudinal_sound_speed_of_a_polycrystal_in_km/s": 5.95, "shear_sound_speed_of_a_polycrystal_in_km/s": 3.77, "Debye_mean_of_the_sound_speeds_in_km/s": 4.14, "highest_sound_speed_in_any_direction_in_km/s": 5.95, "lowest_sound_speed_in_any_direction_in_km/s": 3.76, "acoustic_impedance_of_a_polycrystal_in_MRayl": 18.0, "Debye_temperature_from_the_elastic_constants_in_K": 439, "least_lattice_thermal_conductivity_at_300_K_by_Cahill's_model_in_W/(m_K)": 0.84, "lattice_thermal_conductivity_at_300_K_by_Slack's_formula_in_W/(m_K)": 37.9}, "notes_on_the_results": {"notes": ["Sound, from the elastic constants by VASP's BEEF-vdW: in a polycrystal 5.95 km/s lengthwise and 3.77 in shear, from a bulk modulus of 49.8 GPa, a shear modulus of 42.8 GPa and a density of 3.02 g/cm³. Its acoustic impedance is 18.0 MRayl.", "The three waves' speeds in km/s are 5.95, 3.77 and 3.77 along a. Over all directions they range from 3.76 to 5.95.", "Debye temperature: 439 K, from a mean speed of 4.14 km/s, which is over the single crystal's directions and weights the slowest waves most.", "Cahill's model gives 0.84 W/(m K) at 300 K for the conductivity that its lattice would have as a glass, which is roughly the least that it could have.", "Slack's formula gives 38 W/(m K) at 300 K, for 3 atoms in the primitive cell and a Grüneisen parameter of 1.16, which is only guessed from Poisson's ratio, 0.17. No scattering of phonons was calculated."]}, "run_times": {"this_calculation": ["The learned potential PET-OMat, finite-difference Hessian to precondition DFT's relaxation, 2 runs (3 atoms): 8 to 9 s each on 4 vCPUs (AMD EPYC).", "VASP, BEEF-vdW relaxation in a fixed cell for the elastic constants, 2 runs (3 atoms, 16×16×16 k-mesh): 4.6 min (3 steps) and 4.7 min (2 steps) on 16 vCPUs (AMD EPYC).", "Together these used 2.5 vCPU-hours."]}}